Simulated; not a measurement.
{"formula": "Sr2IrInC", "space_group": "P4/mmm", "property": "relaxed structure and formation energy", "method": {"name": "r²SCAN", "program": "dft", "known_error": "On alloys and other crystals with few anions or none in our tests, it missed measured formation enthalpies by 0.05 eV per atom and volumes by 1.5% on average. Its competing phases and elements may have used any of our builds. Put on one zero, their energies agreed within 0.13 meV per atom in nine of ten, but about one magnetic run in fifty ended in another state."}, "notes": ["A learned potential took the relaxation's first steps, and DFT finished it. No distortion of lower symmetry was looked for, except any that an order of spins or orbitals brings, so the crystal may be unstable against one.", "The values with spin–orbit coupling rest on a further run, with no atom moved. All the others leave it out.", "The hull is built from a list of measured and predicted phases of these elements, in the same method. Most of those were relaxed by a learned potential and then loosely by DFT, which in a few left the potential's cell as it was.", "In our tests the cohesive energies of 22 transition metals missed by 0.4 eV per atom on average, and a compound carries its elements' errors in proportion.", "The states at the Fermi level are averaged over about 0.1 eV.", "Our list of phases has no other structure of this formula, so none was compared."], "values": {"formation_energy_eV_per_atom": -0.305, "energy_above_hull_meV_per_atom": 92, "cohesive_energy_eV_per_atom": 4.45, "band_gap_eV": 0.0, "states_at_fermi_level_per_eV_per_atom": 0.4, "unenhanced_sommerfeld_coefficient_mJ_per_K2_per_mol_of_atoms": 0.94, "density_g_per_cm3": 6.86, "volume_Å3_per_atom": 23.93, "magnetic_order": "none", "formation_energy_with_spin_orbit_eV_per_atom": -0.306, "band_gap_with_spin_orbit_eV": 0.0, "states_at_fermi_level_with_spin_orbit_per_eV_per_atom": 0.4, "dimensions_of_bonding": 3, "is_polar": false, "nearest_neighbours_Å": {"Ir–C": 1.94, "Sr–C": 2.78, "Sr–In": 3.39}, "neighbours": {"Sr": "2 C at 2.78 Å (180° apart), 4 Ir at 3.39 Å and 4 In at 3.39 Å", "Ir": "2 C at 1.94 Å (180° apart) and 8 Sr at 3.39 Å", "In": "8 Sr at 3.39 Å", "C": "2 Ir at 1.94 Å (180° apart) and 4 Sr at 2.78 Å [CIr₂Sr₄ octahedron]"}, "shortest_distances_of_other_pairs_Å": {"Sr–Sr": 3.88, "Ir–Ir": 3.88, "In–In": 3.88, "Ir–In": 3.93}, "lowest_mixture_of_other_formulas": [{"formula": "Sr3IrC4", "space_group": "C2/m", "share_of_atoms": 0.4, "formation_energy_eV_per_atom": -0.24, "structure_is_from": "Alexandria"}, {"formula": "SrIn", "space_group": "Fdd2", "share_of_atoms": 0.3, "formation_energy_eV_per_atom": -0.564, "structure_is_from": "the Materials Project"}, {"formula": "SrIr2", "space_group": "P4_132", "share_of_atoms": 0.225, "formation_energy_eV_per_atom": -0.379, "structure_is_from": "our own calculations"}, {"formula": "SrIn2", "space_group": "P6_3/mmc", "share_of_atoms": 0.075, "formation_energy_eV_per_atom": -0.621, "structure_is_from": "the Materials Project"}], "energy_above_that_mixture_meV_per_atom": 92}, "structure": {"cell": {"a": 5.554, "c": 3.879}, "sites": [["Sr", "2e", 0, 0.5, 0.5], ["Ir", "1a", 0, 0, 0], ["In", "1c", 0.5, 0.5, 0], ["C", "1b", 0, 0, 0.5]], "relaxed_in": "r²SCAN", "before_relaxation": {"source": "a calculated one from the Alexandria database", "space_group": "P4/mmm", "cell": {"a": 5.572, "c": 3.915}, "sites": [["Sr", "2e", 0, 0.5, 0.5], ["Ir", "1a", 0, 0, 0], ["In", "1c", 0.5, 0.5, 0], ["C", "1b", 0, 0, 0.5]]}}, "notes_on_the_results": {"notes": ["The formation energy is relative to fcc Sr (ferromagnetic in r²SCAN, unlike the real metal; the moments lower that metal by about 8 meV per Sr atom), fcc Ir, tetragonal In and graphite.", "No lower state came from starting with parallel or opposed spins."]}, "run_times": {"relaxation_and_ground_state": ["The learned potential PET-MAD, first guess at the structure, which DFT may not use (5 atoms): 11 s on 4 vCPUs (AMD EPYC).", "r²SCAN single point, 11 runs: from 5 s (5 atoms, 72 k-points, spin-polarised) to 23 s (10 atoms, 160 k-points, spin-polarised, light settings) on 4 vCPUs (AMD EPYC), summing to 2.0 min.", "r²SCAN relaxation (5 atoms, 300 k-points, 5 steps): 14 s on 4 vCPUs (AMD EPYC).", "r²SCAN relaxation (5 atoms, 784 k-points, 4 steps): 9 s on 16 vCPUs (AMD EPYC).", "r²SCAN single point with band energies (5 atoms, 350 k-points, bands at 194 k-points): 11 s on 4 vCPUs (AMD EPYC).", "r²SCAN single point with density of states (5 atoms, 250 k-points, 2,000-point k-mesh for the density of states): 10 s on 4 vCPUs (AMD EPYC).", "r²SCAN+SOC single point with density of states (5 atoms, 250 k-points, 2,000-point k-mesh for the density of states): 16 s on 16 vCPUs (AMD EPYC).", "Together these used 18 vCPU-minutes."]}}